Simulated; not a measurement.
{"formula": "Hf2Mn3Ni", "space_group": "R-3m", "property": "magnetic moments under pressure", "method": {"name": "r²SCAN, from cells of slightly less and more volume with the shape and atoms relaxed, at 0 K", "program": "dft", "known_error": "In our tests of r²SCAN on three strongly magnetic metals, the net moment's fall with pressure was within 12% of the measured one in two of them, but three times too small in YFe₂, and in 29 crystals whose d ln m/d ln V was 1 or more, another meta-GGA found no magnetic order in half, and typically differed by a factor of two in the rest."}, "notes": ["r²SCAN can give V, Cr or Mn moments that are too large, or that the real metal lacks, and may then make it far too soft. In one test, on ten metals in which a third or more of the atoms were of those elements and had at least 1 μB, three bulk moduli were 24 to 43% below the measured ones, and the rest within 18%.", "The values leave out spin–orbit coupling.", "The remaining notes are on the crystal's structure and ground state.", "r²SCAN can give a metal moments that are too large, or that the real one lacks, and can choose the wrong order.", "r²SCAN's large moments on Mn made several metals' volumes over 5% too large in our tests."], "values": {"log_moment_slope_with_log_volume": 1.07, "hydrostatic_bulk_modulus_GPa": 114}, "structure": {"cell": {"a": 5.164, "c": 12.052}, "sites": [["Hf", "6c", 0, 0, 0.3746], ["Mn", "9d", 0.5, 0, 0.5], ["Ni", "3a", 0, 0, 0]], "relaxed_in": "r²SCAN", "starting_structure": "a calculated one from the Alexandria database"}, "ground_state": {"method": "r²SCAN", "program": "dft", "energy_above_hull_meV_per_atom": 13, "magnetic_order": "ferrimagnetic"}, "notes_on_the_results": {"notes": ["With 2% less and more volume (steps of 0.02 in ln V), and the shape and atoms relaxed, in the same magnetic order, the pressure changes by +2.33 and −2.22 GPa, which is a bulk modulus of 114 GPa. Each 1% of volume changes a by 0.34% and c by 0.33%.", "The integral of the spin density's size, which is 2.16 μB per atom, changes by −2.24% when squeezed and by +2.03% when stretched, so d ln m/d ln V is 1.07. The net moment changes by −0.162 and +0.151 μB per formula unit."]}, "run_times": {"this_property": ["r²SCAN relaxation in a fixed cell, 5 runs (6 atoms, 1,024 k-points, spin-polarised): from 12 s (1 step) to 17 s (3 steps) on 16 vCPUs (AMD EPYC), summing to 73 s."]}}